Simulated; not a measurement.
{"formula": "Ac2AlRhO6", "space_group": "Fm-3m", "property": "Bader charges", "method": {"name": "r²SCAN, with Bader's analysis of the density", "program": "our DFT code", "known_error": "In our tests on over 100 crystals, our DFT code's and VASP's mean charges of an element differed by 0.01 e in the median, and by about 0.3 e at most, in perchlorates, where our DFT code's match a calculation with all the electrons."}, "notes": ["A Bader charge is not an oxidation state: in a salt it's usually smaller, and in an alloy it also counts how the atoms share the space.", "Our own script averages the atoms' charges, and gives any maximum of the density on a bond between two like atoms of a non-metal or metalloid to those atoms.", "The values leave out spin–orbit coupling.", "The remaining notes are on the crystal's structure and ground state.", "In our tests on compounds of Rh, Ir, Pd, Pt or Au with oxygen or a halogen, the gap in r²SCAN was typically 30 to 50% narrower than HSE06's, which may itself be too wide."], "values": {"mean_charges_e": {"Al": 2.6, "Rh": 1.35, "Ac": 2.28, "O": -1.42}, "mean_basin_volumes_Å3": {"Al": 3.1, "Rh": 10.9, "Ac": 19.4, "O": 11.4}}, "structure": {"cell": {"a": 7.857}, "sites": [["Al", "4a", 0, 0, 0], ["Rh", "4b", 0.5, 0.5, 0.5], ["Ac", "8c", 0.25, 0.25, 0.25], ["O", "24e", 0.2413, 0, 0]], "relaxed_in": "r²SCAN", "starting_structure": "a calculated one from the Alexandria database"}, "ground_state": {"method": "r²SCAN", "program": "our DFT code", "energy_above_hull_meV_per_atom": 8, "magnetic_order": "none"}, "run_times": {"this_property": ["Our DFT code, r²SCAN single point with Bader charges (10 atoms, 7×7×7 k-mesh): 20 s on 4 vCPUs (Intel Xeon)."]}}